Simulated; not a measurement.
{"formula": "C18H16F4N2", "space_group": "P-1", "property": "orbital make-up of the electronic states", "method": {"name": "r²SCAN+rVV10, with Löwdin's projections of the states", "program": "our DFT code", "known_error": "In our tests on 61 crystals, our DFT code and VASP agreed within 0.05 eV on a centre and 1 point on a share nine times in ten, but another choice of orbitals often changes a share by 10 to 60% of itself, and typically moves a centre by 0.1 eV, or by 0.3 for an early metal's d and 0.7 for a metal's p."}, "notes": ["Our DFT code projects the states on free atoms' orbitals, made orthogonal by Löwdin's method, and our own script averages over energy, so counts and shares are approximate.", "A shell's centre is the mean energy of the middle 80% of its filled states, over all its element's atoms, and its marks are the means around their 10% and 90% points. Its count includes its share of the bonds, so a formally empty shell has one too.", "What a shell has below the lowest energy that is counted, as in the 2s bands of N, O and F, is left out, so its count can be short.", "Energies are from the valence-band top, and states are counted down to −12 eV. A shell may have gaps between its marks, so its centre is a mean and needn't be a level. Weight in a distant band can pull a mark far out, and the centre too.", "The shares of the highest filled and the lowest empty state are means over any states that are degenerate with them. Those within 0.3 eV can differ, since a flatter band nearby can outweigh that state.", "The rest of the states lies in shells that aren't named, such as most elements' outer s, or in no orbital, as between the atoms.", "The remaining notes are on the crystal's structure and ground state.", "In a crystal of molecules, the gap in r²SCAN+rVV10 was typically 35 to 45% narrower than by G₀W₀ in our tests."], "values": {"filled_shells": {"C 2p": {"electrons_per_atom": 2.8, "centre_eV": -4.8, "lower_mark_eV": -9.3, "upper_mark_eV": -0.9}, "H 1s": {"electrons_per_atom": 0.7, "centre_eV": -5.14, "lower_mark_eV": -9.6, "upper_mark_eV": -1.7}, "N 2p": {"electrons_per_atom": 3.5, "centre_eV": -2.74, "lower_mark_eV": -7.9, "upper_mark_eV": -0.2}, "F 2p": {"electrons_per_atom": 5.3, "centre_eV": -5.78, "lower_mark_eV": -9.2, "upper_mark_eV": -3.1}}, "shares_within_0.3_eV_of_the_valence_band_top_percent": {"C 2p": 50, "N 2p": 31, "H 1s": 8, "F 2p": 6, "the rest": 6}, "shares_within_0.3_eV_of_the_conduction_band_bottom_percent": {"C 2p": 67, "N 2p": 25, "F 2p": 2, "H 1s": 2, "the rest": 4}, "shares_of_the_highest_filled_state_percent": {"C 2p": 73, "N 2p": 13, "F 2p": 9, "H 1s": 3, "the rest": 2}, "shares_of_the_lowest_empty_state_percent": {"C 2p": 65, "N 2p": 27, "F 2p": 2, "H 1s": 2, "the rest": 5}}, "structure": {"cell": {"a": 6.184, "b": 8.67, "c": 14.635, "alpha": 105.69, "beta": 93.15, "gamma": 91.42}, "sites": [["C", "2i", 0.0147, 0.0129, 0.4513], ["C", "2i", 0.0257, 0.8561, 0.3734], ["C", "2i", 0.0286, 0.5562, 0.0491], ["C", "2i", 0.1554, 0.4322, 0.8844], ["C", "2i", 0.1856, 0.3666, 0.6239], ["C", "2i", 0.2576, 0.9877, 0.0994], ["C", "2i", 0.2626, 0.4171, 0.2942], ["C", "2i", 0.2762, 0.298, 0.3415], ["C", "2i", 0.3379, 0.8913, 0.8196], ["C", "2i", 0.3495, 0.1242, 0.0841], ["C", "2i", 0.3719, 0.6007, 0.5937], ["C", "2i", 0.3725, 0.6578, 0.894], ["C", "2i", 0.3757, 0.4756, 0.6373], ["C", "2i", 0.3745, 0.9113, 0.157], ["C", "2i", 0.4219, 0.0288, 0.8019], ["C", "2i", 0.4348, 0.5268, 0.3062], ["C", "2i", 0.4468, 0.808, 0.8767], ["C", "2i", 0.4604, 0.2877, 0.3979], ["H", "2i", 0.0405, 0.4091, 0.5938], ["H", "2i", 0.0676, 0.676, 0.0425], ["H", "2i", 0.065, 0.8841, 0.3073], ["H", "2i", 0.1179, 0.9178, 0.5677], ["H", "2i", 0.1117, 0.3407, 0.8177], ["H", "2i", 0.1572, 0.7851, 0.3926], ["H", "2i", 0.0985, 0.9437, 0.0667], ["H", "2i", 0.122, 0.4225, 0.2473], ["H", "2i", 0.1732, 0.5158, 0.0812], ["H", "2i", 0.1647, 0.0837, 0.4539], ["H", "2i", 0.1424, 0.2117, 0.3331], ["H", "2i", 0.3026, 0.3937, 0.9166], ["H", "2i", 0.3069, 0.8038, 0.1702], ["H", "2i", 0.3325, 0.0866, 0.7553], ["H", "2i", 0.489, 0.609, 0.9371], ["H", "2i", 0.4765, 0.1955, 0.4348], ["N", "2i", 0.1815, 0.2328, 0.6444], ["N", "2i", 0.1933, 0.5825, 0.8613], ["F", "2i", 0.1423, 0.834, 0.7785], ["F", "2i", 0.1933, 0.6117, 0.5392], ["F", "2i", 0.2356, 0.1973, 0.0277], ["F", "2i", 0.422, 0.6386, 0.2582]], "relaxed_in": "r²SCAN+rVV10", "starting_structure": "a measured one from the Crystallography Open Database"}, "ground_state": {"method": "r²SCAN+rVV10", "program": "our DFT code", "energy_above_hull_meV_per_atom": 304, "magnetic_order": "none"}, "notes_on_the_results": {"notes": ["The remaining notes are on the crystal's structure and ground state.", "Its volume ends 6% smaller than in the measured structure from which it began. The calculation leaves out thermal and zero-point expansion."]}, "run_times": {"this_property": ["Our DFT code, r²SCAN+rVV10 single point with density of states (80 atoms, 36 k-points, 252-point k-mesh for the density of states): 4.4 min on 16 vCPUs (Intel Xeon)."]}}